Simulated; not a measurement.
{"formula": "YScMg4Zn2", "space_group": "P-4m2", "property": "relaxed structure and formation energy", "method": {"name": "r²SCAN", "program": "dft", "known_error": "On alloys and other crystals with few anions or none in our tests, it missed measured formation enthalpies by 0.05 eV per atom and volumes by 1.5% on average. Its competing phases and elements may have used any of our builds. Put on one zero, their energies agreed within 0.13 meV per atom in nine of ten, but about one magnetic run in fifty ended in another state."}, "notes": ["A learned potential took the relaxation's first steps, and DFT finished it. No distortion of lower symmetry was looked for, except any that an order of spins or orbitals brings, so the crystal may be unstable against one.", "The hull is built from a list of measured and predicted phases of these elements, in the same method. Most of those were relaxed by a learned potential and then loosely by DFT, which in a few left the potential's cell as it was.", "In our tests the cohesive energies of 22 transition metals missed by 0.4 eV per atom on average, and a compound carries its elements' errors in proportion.", "The states at the Fermi level are averaged over about 0.1 eV.", "A label such as Mg1 counts that element's sites, in the structure's order.", "Our list of phases has no other structure of this formula, so none was compared."], "values": {"formation_energy_eV_per_atom": -0.164, "energy_above_hull_meV_per_atom": 61, "cohesive_energy_eV_per_atom": 2.41, "band_gap_eV": 0.0, "states_at_fermi_level_per_eV_per_atom": 0.39, "unenhanced_sommerfeld_coefficient_mJ_per_K2_per_mol_of_atoms": 0.93, "density_g_per_cm3": 3.64, "volume_Å3_per_atom": 20.64, "magnetic_order": "none", "dimensions_of_bonding": 3, "is_polar": false, "nearest_neighbours_Å": {"Mg–Mg": 2.94, "Mg–Zn": 2.94, "Sc–Mg": 2.94, "Sc–Zn": 2.94, "Y–Mg": 3.05}, "neighbours": {"Y": "10 Mg (4 at 3.05, 4 at 3.45 and 2 at 3.46 Å) and 4 Zn at 3.05 Å", "Sc": "4 Zn at 2.94 Å and 10 Mg (4 at 2.94, 4 at 3.45 and 2 at 3.46 Å)", "Mg1": "4 Mg at 3.05 Å, 4 Zn at 3.05 Å, 4 Y at 3.45 Å and 2 Sc at 3.46 Å", "Mg2": "4 Zn at 2.94 Å, 4 Mg at 2.94 Å, 4 Sc at 3.45 Å and 2 Y at 3.46 Å", "Mg3": "2 Sc at 2.94 Å, 4 Mg (2 at 2.94 and 2 at 3.05 Å), 2 Y at 3.05 Å and 5 Zn (1 at 3.27 and 4 at 3.45 Å)", "Zn": "2 Sc at 2.94 Å, 9 Mg at 2.94 to 3.45 Å and 2 Y at 3.05 Å"}, "lowest_mixture_of_other_formulas": [{"formula": "Y5Mg13Zn5", "space_group": "Cmcm", "share_of_atoms": 0.575, "formation_energy_eV_per_atom": -0.215, "structure_is_by_analogy": true}, {"formula": "ScZn", "space_group": "Pm-3m", "share_of_atoms": 0.25, "formation_energy_eV_per_atom": -0.407, "structure_is_from": "the Materials Project"}, {"formula": "Mg", "share_of_atoms": 0.175}], "energy_above_that_mixture_meV_per_atom": 61}, "structure": {"cell": {"a": 4.882, "c": 6.928}, "sites": [["Y", "1a", 0, 0, 0], ["Sc", "1c", 0.5, 0.5, 0.5], ["Mg", "1b", 0.5, 0.5, 0], ["Mg", "1d", 0, 0, 0.5], ["Mg", "2g", 0, 0.5, 0.2638], ["Zn", "2g", 0, 0.5, 0.7359]], "relaxed_in": "r²SCAN", "before_relaxation": {"source": "a calculated one from the Open Quantum Materials Database", "space_group": "P-4m2", "cell": {"a": 4.895, "c": 6.949}, "sites": [["Y", "1a", 0, 0, 0], ["Sc", "1c", 0.5, 0.5, 0.5], ["Mg", "1b", 0.5, 0.5, 0], ["Mg", "1d", 0, 0, 0.5], ["Mg", "2g", 0, 0.5, 0.2625], ["Zn", "2g", 0, 0.5, 0.7374]]}}, "notes_on_the_results": {"notes": ["The formation energy is relative to hcp Y (ferromagnetic in r²SCAN, unlike the real metal; the moments lower that metal by about 40 meV per Y atom), hcp Sc (ferromagnetic in r²SCAN, unlike the real metal; the moments lower that metal by about 40 meV per Sc atom), hcp Mg and hcp Zn.", "No lower state came from starting with parallel or opposed spins."]}, "run_times": {"relaxation_and_ground_state": ["The learned potential PET-MAD, first guess at the structure, which DFT may not use (8 atoms): 12 s on 4 vCPUs (AMD EPYC).", "r²SCAN single point, 12 runs: from 7 s (8 atoms, 245 k-points, light settings) to 29 s (16 atoms, 96 k-points, spin-polarised, light settings) on 4 vCPUs (AMD EPYC), summing to 3.1 min.", "r²SCAN single point (16 atoms, 96 k-points, spin-polarised, light settings): 17 s on 16 vCPUs (AMD EPYC).", "r²SCAN relaxation (8 atoms, 256 k-points, 5 steps): 19 s on 4 vCPUs (AMD EPYC).", "r²SCAN single point with band energies (8 atoms, 256 k-points, bands at 129 k-points): 21 s on 4 vCPUs (AMD EPYC).", "Together these used 20 vCPU-minutes."]}}